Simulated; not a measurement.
{"formula": "AmPO4", "space_group": "P2_1/c", "property": "electric field gradients and quadrupole couplings", "method": {"name": "r²SCAN", "program": "dft", "known_error": "In our tests on 74 crystals, none a known magnet or with a U, 83 quadrupole couplings lay typically 10% from the measured ones, but small ones can be far off, and in four salts with nearly degenerate d orbitals Fe's Mössbauer splittings were mostly 1.6 to 3 times too large."}, "notes": ["The gradients are for atoms at rest. Vzz is the tensor's principal value of largest size. A coupling is the size of eQVzz/h, for the isotope's tabulated quadrupole moment Q (Stone, IAEA, INDC(NDS)-0833, 2021). A site's number counts its element's sites in the structure's order.", "Spin–orbit coupling is left out, which can move the gradients at and beside Am. In our tests it moved some heavy elements' by next to nothing, and Bi's in Bi₂Se₃ by over half.", "The gradients are those of the magnetic state, whose order, uneven filling of the orbitals or slight distortion can give a site a gradient or an asymmetry that the structure's symmetry forbids. Where it makes a site's atoms differ, the largest is given. An NQR line leaves out the hyperfine field of that order, which would split it.", "The remaining notes are on the crystal's structure and ground state.", "Nearly all the compounds of Am from which the hull is built are copies of like elements' compounds, so a missing competing phase is likelier than usual.", "A partly filled 5f shell has several states in r²SCAN, and a calculation can end in one that is up to 0.1 eV per atom above the lowest, with another gap and another ranking of the magnetic orders. In our tests against measurement, r²SCAN bound trivalent americium too weakly, by about 0.8 eV for each Am atom, and tetravalent by 0.4. So it can make americium divalent where it really isn't.", "The ground state's moments on americium are the spins alone, without the orbital moments that spin–orbit coupling brings. In trivalent americium, the usual kind, the orbital moment cancels the spin, so americium may really have no moment.", "r²SCAN puts the filled 5f levels of americium too high and the empty ones too low, so the real gap may be much wider than r²SCAN's, as it was by 1.5 to 2 eV in our tests of three dioxides.", "With spin–orbit coupling a gap in r²SCAN is usually too narrow, so it needn't be nearer the real one than the gap without.", "r²SCAN can choose the wrong magnetic order, or give one to a crystal that really has none."], "caution": "The crystal's structure or ground state is in some doubt; see the notes after the results.", "structure": {"cell": {"a": 6.418, "b": 6.992, "c": 8.148, "beta": 126.73}, "sites": [["Am", "4e", 0.1814, 0.1616, 0.2775], ["P", "4e", 0.3109, 0.6644, 0.197], ["O", "4e", 0.1204, 0.6643, 0.6177], ["O", "4e", 0.1937, 0.5088, 0.2525], ["O", "4e", 0.3362, 0.6053, 0.0277], ["O", "4e", 0.409, 0.2158, 0.1231]], "relaxed_in": "r²SCAN", "starting_structure": "a guess, made by putting other elements into another crystal's structure, with its cell estimated from like compounds, by learned potentials and a fit to DFT's volumes"}, "values": {"sites": {"Am": {"Vzz_1e21_V_per_m2": null}, "P": {"Vzz_1e21_V_per_m2": -0.88, "asymmetry": 0.42}, "O1": {"Vzz_1e21_V_per_m2": 7.61, "asymmetry": 0.24, "Vzz_axis": "towards a neighbouring P", "isotope": "17O", "quadrupole_coupling_size_MHz": 4.71, "highest_NQR_line_MHz": 1.4}, "O2": {"Vzz_1e21_V_per_m2": 8.26, "asymmetry": 0.27, "Vzz_axis": "towards a neighbouring P", "isotope": "17O", "quadrupole_coupling_size_MHz": 5.11, "highest_NQR_line_MHz": 1.51}, "O3": {"Vzz_1e21_V_per_m2": 7.55, "asymmetry": 0.3, "Vzz_axis": "towards a neighbouring P", "isotope": "17O", "quadrupole_coupling_size_MHz": 4.67, "highest_NQR_line_MHz": 1.38}, "O4": {"Vzz_1e21_V_per_m2": 7.99, "asymmetry": 0.45, "Vzz_axis": "towards a neighbouring P", "isotope": "17O", "quadrupole_coupling_size_MHz": 4.94, "highest_NQR_line_MHz": 1.43}}}, "ground_state": {"method": "r²SCAN", "program": "dft", "energy_above_hull_meV_per_atom": 0, "magnetic_order": "ferromagnetic", "kind_of_order_is_decided_in_this_method": false}, "notes_on_the_results": {"notes": ["In 10²¹ V/m², Vzz comes out as +23.6 (asymmetry 0.67) at Am. That isn't given as a value, since the f shell may be partly filled, and this calculation can't be relied on for which of its orbitals are filled.", "By Löwdin's projections, O1's p orbital along the axis of Vzz holds 1.55 electrons, and the two across it 1.74 each on average; O2's p orbital along the axis of Vzz holds 1.54 electrons, and the two across it 1.75 each on average; O4's p orbital along the axis of Vzz holds 1.54 electrons, and the two across it 1.74 each on average. These counts move charge from anions to cations, so they compare only between sites with like neighbours, and to about 0.03 electron. In our tests such counts followed large changes of a gradient, but not always those of about 10%.", "The remaining notes are on the crystal's structure and ground state.", "The magnetic order is undecided, since the lowest states are too close to rank with confidence."]}, "run_times": {"this_property": ["r²SCAN single point with electric field gradients (24 atoms, 144 k-points, spin-polarised): 69 s on 16 vCPUs (Intel Xeon).", "r²SCAN single point (24 atoms, 144 k-points, spin-polarised): 2.0 min on 16 vCPUs (Intel Xeon).", "Together these used 51 vCPU-minutes."]}}